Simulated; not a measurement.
{"formula": "AgC2N2H4S", "space_group": "P-1", "property": "lattice thermal conductivity", "of": {"temperature_K": 600}, "method": {"name": "the phonons' Boltzmann equation with three-phonon, four-phonon and isotope scattering, and wave-like tunnelling between branches, on forces from r²SCAN+rVV10", "program": "The DFT code, phono3py 4.13 and FourPhonon 1.3, with our own scripts for the force constants", "known_error": "In our tests near 300 K, some in PBEsol, crystals that were too anharmonic for this method or had imaginary modes came out at 0.3 to 4 times the measured value."}, "notes": ["Wavevectors q are in the reciprocal axes of the conventional cell.", "The remaining notes are on the crystal's structure and ground state.", "r²SCAN+rVV10 puts Cu's and Ag's filled d levels too high, so such a compound's gap is typically 0.6 to 1.1 eV too narrow, and can close."], "caution": "Some of these results are doubtful; see the notes after them.", "structure": {"cell": {"a": 5.885, "b": 6.172, "c": 7.075, "alpha": 65.88, "beta": 78.5, "gamma": 83.37}, "sites": [["Ag", "2i", 0.0638, 0.2231, 0.1071], ["C", "2i", 0.3815, 0.0128, 0.5626], ["C", "2i", 0.3901, 0.7207, 0.1207], ["N", "2i", 0.2638, 0.7861, 0.6732], ["N", "2i", 0.4197, 0.2763, 0.9702], ["H", "2i", 0.2324, 0.7261, 0.5663], ["H", "2i", 0.2702, 0.1403, 0.4569], ["H", "2i", 0.3692, 0.6609, 0.7639], ["H", "2i", 0.4001, 0.0816, 0.6785], ["S", "2i", 0.1247, 0.7085, 0.2472]], "relaxed_in": "r²SCAN+rVV10", "starting_structure": "a measured one from the Crystallography Open Database"}, "values": {"conductivity_W_per_m_K": null}, "ground_state": {"method": "r²SCAN+rVV10", "program": "dft", "energy_above_hull_meV_per_atom": 173, "magnetic_order": "none"}, "notes_on_the_results": {"notes": ["The conductivity isn't settled, since at 600 K the calculated widths of its phonons are on average 60.6% of their frequencies, counting none as over 100%, and we trust this perturbation theory only up to 8%. Without four-phonon scattering, whose calculated rates are unsure once they are so high, the mean width would be 11.0%. The fitted force constants give no imaginary phonon.", "The solution itself came to 2.82 W/(m K), as a mean over directions. That and the figures below may be far off, and count as no values. In our tests, crystals that were too anharmonic mostly came out at 0.4 to 0.9 times their measured conductivities, but CuI at 4 times. The force constants were fitted to the forces in 142 randomly displaced supercells, with Born charges found by perturbation theory with r²SCAN.", "By direction, the solution came to 3.13 W/(m K) along a, 2.19 along b and 3.48 along c, and its principal values are 1.75, 2.74 and 3.96. The lowest lies 31° from the normal to a and c.", "The heat capacity is 2.43 MJ/(m³ K). In displacements as large as classical thermal motion's, the cubic forces are 23% of the harmonic ones. The strongest bonds set that figure, which says little of a loosely held atom. Over all the modes, most of which carry little heat, the phonons' widths are on average 60.6% of their frequencies, and would be 11.0% without four-phonon scattering. Four-phonon collisions make 60% of the scattering of those that carry the heat.", "Half of the heat is carried by phonons below 26 cm⁻¹, and nine tenths below 87, in a spectrum that reaches 3479 and whose widest gap runs from 2152 to 2990. Half is carried by free paths of over 1.9 nm, in modes that hold 0.42% of the heat capacity. Half is carried by phonons that are faster than 1.6 km/s, and half by those that live longer than 1.0 ps. These medians follow whichever modes still carry the heat, so more scattering can raise them. Those figures are of the mean over directions. In the worst one, half of the heat is carried by modes that hold 0.13% of the heat capacity, and the carriers' velocities have a median component that way of 1.3 km/s, and their lifetimes a median of 1.5 ps. In the best, those are 0.42%, 0.97 km/s and 0.81 ps.", "By frequency, in steps of 20 cm⁻¹ from zero, the shares of the heat are 36, 38, 11, 4, 3, 2 and 1%, with 5% above 140. By branch, counted from the lowest at each wavevector, the first 6 carry 31, 30, 13, 4, 7 and 3%, and the other 54 together 12%.", "These are the 8 modes with the largest shares of the heat on this mesh of 343 wavevectors, each with its number of equivalent wavevectors, its frequency, speed and lifetime, and their joint share: branch 2 at q = (0, 1/7, 0), ×2, 14 cm⁻¹, 2.4 km/s, 7.5 ps, 9.6%; branch 3 at q = (0, 0, 1/7), ×2, 26 cm⁻¹, 3.4 km/s, 1.6 ps, 4.0%; branch 1 at q = (0, 1/7, 0), ×2, 11 cm⁻¹, 1.2 km/s, 11 ps, 3.9%; branch 1 at q = (0, 1/7, 1/7), ×2, 15 cm⁻¹, 2.3 km/s, 3.1 ps, 3.8%; branch 1 at q = (0, 0, 1/7), ×2, 9 cm⁻¹, 1.6 km/s, 7.1 ps, 3.7%; branch 2 at q = (0, 0, 1/7), ×2, 18 cm⁻¹, 2.3 km/s, 2.2 ps, 2.3%; branch 2 at q = (0, 1/7, 1/7), ×2, 19 cm⁻¹, 2.0 km/s, 2.1 ps, 1.9%; branch 3 at q = (0, 1/7, 0), ×2, 26 cm⁻¹, 2.5 km/s, 1.2 ps, 1.8%. The modes nearest Γ also stand for the longer waves that the mesh misses, so their shares, and those of the lowest frequencies, depend on the mesh. The four-phonon rates are sampled at random, so the lifetime and share of a mode that is scattered mostly that way can be far off.", "It would be 7% higher without four-phonon scattering, the same with one isotope of each element, and the same by relaxation times, which treat every collision as resisting the flow. Tunnelling between modes gives 97% of it, or 2.7 W/(m K), which is left out of the shares of the heat above. In grains of 100 nm, whose walls scatter every phonon, it is 2.81 W/(m K), or 100% as much. That includes 2.7 W/(m K) of tunnelling, which was calculated again with the walls' scattering added to the modes' widths. Of the heat in those grains, tunnelling aside, half is carried below 26 cm⁻¹ and nine tenths below 90, and the lowest three branches carry 72%. With tunnelling, the conductivity within such a grain is 3.13 W/(m K) along a, 2.18 along b and 3.48 along c. Tunnelling isn't calculated again for the mean values without four-phonon scattering and with one isotope of each element, but is held at 2.7 W/(m K).", "By the fitted force constants, the lowest optical mode at Γ is 37 cm⁻¹, moving the atoms mostly along c, with 89% of its kinetic energy on Ag; and the lowest mode of the waves that double the cell, at q = (0, 0, 1/2), is 23 cm⁻¹, moving the atoms mostly along b, with 78% of its kinetic energy on Ag. Under 40 cm⁻¹ the fit can be off by tens of cm⁻¹, and can hide a weak instability. A mode can be low because its atoms are heavy, so these shares needn't show which atom is held most loosely.", "At 600 K its phonons are strongly damped. Heat then also shifts their frequencies, which is left out, and can change the value by a third or more. The widths and the four-phonon share may be too high, and the conductivity too low, since the crystal has stiff bonds, with phonons up to 3479 cm⁻¹, and where such bonds swing, as in a molecular ion, this method can overstate four-phonon scattering. Hydrogen's zero-point motion is large, and its effect on the force constants is left out. In our test, r²SCAN gave LiH 1.5 times its measured conductivity, and NaH 3 times a pressed pellet's.", "In its harmonic spectrum, by frozen waves, a mode at Γ or on the zone's boundary is too soft, beside the calculation's noise, to be sure of its frequency or that it's real.", "The remaining notes are on the crystal's structure and ground state.", "Its volume ends 6% smaller than in the measured structure from which it began.", "The crystal's strongest bonds, judged by their lengths, formed layers before its relaxation, and now form a three-dimensional network."]}, "run_times": {"this_property": ["Drawing of randomly displaced supercells: 3 s on 4 vCPUs (AMD EPYC).", "r²SCAN+rVV10 single point, 128 runs: from 5 s (80 atoms, 4 k-points) to 14 s (100 atoms, 2×2×2 k-mesh) on 16 vCPUs (AMD EPYC), summing to 18 min.", "r²SCAN+rVV10 single point, 18 runs: from 8 s (80 atoms, 2 k-points) to 12 s (60 atoms, 4 k-points) on 4 vCPUs (AMD EPYC), summing to 3.1 min.", "r²SCAN DFPT permittivity and Born charges with their ground state (20 atoms, 48 k-points, further k-points of its own for the field's response): 14 s on 16 vCPUs (AMD EPYC).", "phono3py and FourPhonon, phonon Boltzmann transport with three-phonon scattering and randomly sampled four-phonon processes, after a fit of force constants to given forces (20 atoms, 343 three-phonon q-points): 12 min on 16 vCPUs (AMD EPYC).", "Together these used 8.3 vCPU-hours."]}}